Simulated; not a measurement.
{"formula": "Sr2ZnF6", "space_group": "Cmce", "property": "electronic permittivity and Born charges", "method": {"name": "HSE06 perturbation theory, with the ions held, on the structure from r²SCAN", "program": "dft", "known_error": "In our tests of HSE06 on 19 crystals without moments, the electronic permittivity was typically 2% from the measured one, and at worst 35% too low."}, "notes": ["The indices and the reflectance, at normal incidence, hold well below the gap and above the vibrations, and the polarisability is by Clausius and Mossotti's relation. A single permittivity is a mean over directions, and the single index and the reflectance follow from the mean electronic permittivity. The principal indices are listed lowest first, and the birefringence is their spread.", "Tensors have x along a and y in the plane of a and b, and a Born tensor is that of the atom at its site's listed position, with a row for each direction of the field. An element's sites are numbered in the structure's order.", "The remaining notes are on the crystal's structure and ground state.", "The gap of a halide in r²SCAN is typically 25 to 35% too narrow, by our tests."], "caution": "Some of these results are doubtful; see the notes after them.", "values": {"electronic_permittivity": 2.23, "refractive_index": 1.49, "principal_refractive_indices": [1.485, 1.489, 1.506], "birefringence": 0.021, "reflectance_below_the_gap": 0.039, "electronic_polarisability_Å3_per_formula_unit": 8.73, "electronic_permittivity_tensor": [[2.2, 0, 0], [0, 2.22, 0], [0, 0, 2.27]], "born_charges_e": [{"site": "Sr", "mean": 2.45, "tensor": [[2.41, 0, 0], [0, 2.36, -0.06], [0, -0.04, 2.58]]}, {"site": "Zn", "mean": 2.22, "tensor": [[2.1, 0, 0], [0, 2.28, 0.11], [0, 0.11, 2.29]]}, {"site": "F1", "mean": -1.19, "tensor": [[-1.24, 0, -0.32], [0, -1.06, 0], [-0.26, 0, -1.29]]}, {"site": "F2", "mean": -1.22, "tensor": [[-1.18, 0, 0.09], [0, -1.23, 0], [0.1, 0, -1.24]]}, {"site": "F3", "mean": -1.15, "tensor": [[-1.04, 0, 0], [0, -1.21, 0.23], [0, 0.23, -1.2]]}]}, "structure": {"cell": {"a": 5.466, "b": 15.97, "c": 5.764}, "sites": [["Sr", "8f", 0, 0.1586, 0.4989], ["Zn", "4a", 0, 0, 0], ["F", "8e", 0.25, 0.0414, 0.25], ["F", "8e", 0.25, 0.2428, 0.25], ["F", "8f", 0, 0.1147, 0.8986]], "relaxed_in": "r²SCAN", "starting_structure": "a calculated one from the Alexandria database"}, "ground_state": {"method": "r²SCAN", "program": "dft", "energy_above_hull_meV_per_atom": 31, "magnetic_order": "none"}, "notes_on_the_results": {"notes": ["The structure's stability wasn't tested in HSE06. In r²SCAN a vibration at Γ is imaginary, at 65i cm⁻¹."]}, "run_times": {"this_property": ["HSE06 single point (18 atoms, 15 k-points): 9 s on 16 vCPUs (AMD EPYC).", "HSE06 DFPT permittivity and Born charges with their ground state (18 atoms, 15 k-points, further k-points of its own for the field's response): 31 s on 16 vCPUs (AMD EPYC).", "Together these used 11 vCPU-minutes."]}}